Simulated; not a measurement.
{"formula": "SrLaAsTe", "space_group": "R3m", "property": "Seebeck coefficient against doping and temperature", "of": {"carriers": "holes"}, "method": {"name": "Boltzmann equation at a constant relaxation time, on r²SCAN's bands with spin–orbit coupling and without rVV10", "program": "The DFT code and BoltzTraP2 26.3.1", "known_error": "In our tests on 18 doped crystals with gaps under 1 eV in r²SCAN, it missed 76 measured coefficients by 24 μV/K in the median, and nine in ten by under 100."}, "notes": ["BoltzTraP2 interpolated the bands from 196 k-points that symmetry leaves distinct, and misses further points near the edges by about 2 meV.", "Each mass is that of one parabolic band with as many holes and the same conductivity or Seebeck coefficient. Those are of the holes alone, and count the undoped crystal's own among them.", "The values without an axis are for grains of all orientations side by side.", "While one sign of carrier conducts, the coefficient depends on how the relaxation time changes with energy, and not on its length. The second set of values has scattering in proportion to the density of states, which in doped crystals missed measurements by more, nearly always falling short, and sometimes had the wrong sign.", "Doping only moves the Fermi level in the static crystal's bands, which is crude at 10²¹ per cm³. Phonon drag and polarons are left out, and whether the crystal can be so doped or so heated isn't calculated.", "The remaining notes are on the crystal's structure and ground state.", "Without spin–orbit coupling, a narrow gap in r²SCAN+rVV10 of a compound of Sb, Te, Hg or Tl can be too wide as well as too narrow.", "With spin–orbit coupling a gap in r²SCAN+rVV10 is usually too narrow, so it needn't be nearer the real one than the gap without."], "caution": "Some of these results are doubtful; see the notes after them.", "values": {"net_doping_per_cm3": [1e+18, 1e+19, 1e+20, 1e+21], "seebeck_coefficient_microvolt_per_K": {"300 K": [419, 236, 106, 36], "600 K": [551, 356, 183, 79], "900 K": [519, 431, 248, 116]}, "seebeck_coefficient_with_scattering_by_density_of_states_microvolt_per_K": {"300 K": [328, 147, 50, -6], "600 K": [448, 256, 100, -1], "900 K": [455, 326, 148, 16]}, "seebeck_coefficient_by_axis_microvolt_per_K": {"a": {"300 K": [411, 228, 104, 37], "600 K": [546, 352, 182, 82], "900 K": [518, 431, 249, 121]}, "c": {"300 K": [440, 255, 109, 36], "600 K": [560, 365, 185, 73], "900 K": [521, 432, 246, 106]}}, "conductivity_over_relaxation_time_1e18_per_ohm_m_s": {"300 K": [0.053, 0.51, 4.4, 30], "600 K": [0.044, 0.43, 4.0, 28], "900 K": [0.042, 0.37, 3.5, 25]}, "conductivity_over_relaxation_time_by_axis_1e18_per_ohm_m_s": {"a": {"300 K": [0.056, 0.53, 4.3, 29], "600 K": [0.044, 0.43, 3.9, 28], "900 K": [0.041, 0.36, 3.4, 25]}, "c": {"300 K": [0.046, 0.46, 4.6, 31], "600 K": [0.044, 0.44, 4.2, 29], "900 K": [0.043, 0.38, 3.6, 26]}}, "undoped_seebeck_coefficient_microvolt_per_K": {"600 K": -249, "900 K": -220}, "undoped_seebeck_coefficient_with_scattering_by_density_of_states_microvolt_per_K": {"600 K": 64, "900 K": -82}, "undoped_seebeck_coefficient_by_axis_microvolt_per_K": {"a": {"600 K": -248, "900 K": -223}, "c": {"600 K": -252, "900 K": -216}}, "undoped_conductivity_over_relaxation_time_1e18_per_ohm_m_s": {"600 K": 0.00048, "900 K": 0.022}, "undoped_conductivity_over_relaxation_time_by_axis_1e18_per_ohm_m_s": {"a": {"600 K": 0.00048, "900 K": 0.022}, "c": {"600 K": 0.00049, "900 K": 0.022}}, "undoped_carriers_of_each_sign_per_cm3": {"600 K": 4300000000000000.0, "900 K": 2.1e+17}, "fermi_level_below_the_valence_band_top_eV": {"300 K": [-0.06, 0.01, 0.11, 0.35], "600 K": [-0.18, -0.06, 0.08, 0.33], "900 K": [-0.34, -0.17, 0.03, 0.29]}, "conductivity_mass_in_electron_masses": {"300 K": [0.53, 0.56, 0.64, 0.95], "600 K": [0.64, 0.65, 0.7, 1.0], "900 K": [0.76, 0.76, 0.81, 1.1]}, "seebeck_mass_in_electron_masses": {"300 K": [0.56, 0.61, 0.83, 1.2], "600 K": [0.78, 0.79, 0.89, 1.4], "900 K": [0.96, 0.96, 1.0, 1.4]}, "highest_power_factor_over_relaxation_time_1e10_W_per_m_K2_s": {"300 K": 4.9, "600 K": 18, "900 K": 34}, "doping_at_that_power_factor_per_cm3": {"300 K": 1e+20, "600 K": 1e+21, "900 K": 1e+21}, "seebeck_coefficient_at_that_power_factor_microvolt_per_K": {"300 K": 101, "600 K": 79, "900 K": 116}, "with_a_coefficient_of_at_least_100_microvolt_per_K": {"highest_power_factor_over_relaxation_time_1e10_W_per_m_K2_s": {"600 K": 16}, "doping_at_that_power_factor_per_cm3": {"600 K": 5e+20}, "seebeck_coefficient_at_that_power_factor_microvolt_per_K": {"600 K": 100}}, "gap_of_these_bands_eV": 0.98}, "structure": {"cell": {"a": 4.511, "c": 22.513}, "sites": [["Sr", "3a", 0, 0, 0], ["La", "3a", 0, 0, 0.4833], ["As", "3a", 0, 0, 0.7485], ["Te", "3a", 0, 0, 0.241]], "relaxed_in": "r²SCAN+rVV10", "starting_structure": "a calculated one from the Alexandria database"}, "ground_state": {"method": "r²SCAN+rVV10", "program": "dft", "energy_above_hull_meV_per_atom": 73, "magnetic_order": "none"}, "notes_on_the_results": {"notes": ["The undoped crystal's own electrons and holes change the coefficient by 10 μV/K or more up to 10¹⁸ per cm³ at 900 K, and the second set's often at heavier doping and lower temperature too. Those values hang on the gap, and on giving electrons and holes the same relaxation time. r²SCAN usually makes a gap too narrow. HSE06 gives these bands a gap of 1.12 eV.", "The bands have a gap of 0.98 eV, against a gap of 1.14 eV without spin–orbit coupling. r²SCAN puts empty f bands too low and filled ones too high, so these results would be unreliable if the narrow f bands of La lay near a band edge, which this calculation doesn't tell.", "Within 0.3 eV of their top, the valence bands have maxima at Γ (one valley) and at Γ (one valley, in one spin–orbit branch, 0.08 eV lower). Where the coupling parts the spins, a valley that is named for a point may lie beside it.", "The undoped values hang on the gap, and the coefficient above all on the assumption that electrons and holes have the same relaxation time. At 600 K the two sets disagree even in its sign, so the bands alone don't settle it. At 600 K they hold only for a perfect crystal, since a real one's defects can outnumber so few carriers. At 300 K the gap is too wide for the sums to give them.", "The highest power factor is sought among the dopings of 10¹⁷ to 10²¹ per cm³ that give the coefficient the carriers' own sign, and leave the Fermi level within 0.5 eV of the gap. At 600 and 900 K it is still rising at one of those limits. At 600 K its coefficient is under 100 μV/K in size, so the carriers' own conduction of heat would leave a poor thermoelectric."]}, "run_times": {"this_property": ["r²SCAN single point, 2 runs (4 atoms): 7 s (64 k-points) and 13 s (256 k-points) on 4 vCPUs (AMD EPYC).", "r²SCAN single point with band energies, 2 runs (4 atoms, 64 k-points): 7 s (bands at 8 k-points) and 10 s (bands at 68 k-points) on 4 vCPUs (AMD EPYC).", "r²SCAN+SOC single point with band energies (4 atoms, 64 k-points, bands at 35 k-points): 23 s on 4 vCPUs (Intel Xeon).", "r²SCAN+SOC single point with band energies, 2 runs (4 atoms, 64 k-points): 12 s (bands at 102 k-points) and 17 s (bands at 99 k-points) on 16 vCPUs (Intel Xeon).", "BoltzTraP2, band interpolation and Boltzmann transport (4 atoms, 8 bands, 196 irreducible k-points): 8 s on 4 vCPUs (Intel Xeon).", "BoltzTraP2, band interpolation and search for valleys (4 atoms, 8 bands, 196 irreducible k-points): 4 s on 4 vCPUs (Intel Xeon).", "Together these used 13 vCPU-minutes."]}}